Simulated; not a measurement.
{"formula": "Li6Sn4O11", "space_group": "P-1", "property": "orbital make-up of the electronic states", "method": {"name": "r²SCAN, with Löwdin's projections of the states", "program": "our DFT code", "known_error": "In our tests on 61 crystals, our DFT code and VASP agreed within 0.05 eV on a centre and 1 point on a share nine times in ten, but another choice of orbitals often changes a share by 10 to 60% of itself, and typically moves a centre by 0.1 eV, or by 0.3 for an early metal's d and 0.7 for a metal's p."}, "notes": ["Our DFT code projects the states on free atoms' orbitals, made orthogonal by Löwdin's method, and our own script averages over energy, so counts and shares are approximate.", "A shell's centre is the mean energy of the middle 80% of its filled states, over all its element's atoms, and its marks are the means around their 10% and 90% points. Its count includes its share of the bonds, so a formally empty shell has one too.", "What a shell has below the lowest energy that is counted, as in the 2s bands of N, O and F, is left out, so its count can be short.", "Energies are from the valence-band top, and states are counted down to −12 eV, or −17 for Sn 5s. A shell may have gaps between its marks, so its centre is a mean and needn't be a level. Weight in a distant band can pull a mark far out, and the centre too.", "The shares of the highest filled and the lowest empty state are means over any states that are degenerate with them. Those within 0.3 eV can differ, since a flatter band nearby can outweigh that state.", "These states are calculated without spin–orbit coupling, which would split Sn 5p.", "The remaining notes are on the crystal's structure and ground state.", "The gap in r²SCAN is typically 20 to 30% too narrow, by our tests."], "caution": "Some of these results are doubtful; see the notes after them.", "values": {"filled_shells": {"Sn 5s": {"electrons_per_atom": 0.6, "centre_eV": -6.0, "lower_mark_eV": -7.1, "upper_mark_eV": -4.5}, "Sn 5p": {"electrons_per_atom": 0.9, "centre_eV": -3.46, "lower_mark_eV": -4.7, "upper_mark_eV": -1.8}, "O 2p": {"electrons_per_atom": 5.1, "centre_eV": -1.86, "lower_mark_eV": -4.7, "upper_mark_eV": -0.4}}, "shares_within_0.3_eV_of_the_valence_band_top_percent": {"O 2p": 98, "the rest": 2}, "shares_within_0.3_eV_of_the_conduction_band_bottom_percent": {"Sn 5s": 28, "O 2p": 19, "Sn 5p": 1, "the rest": 52}, "shares_of_the_highest_filled_state_percent": {"O 2p": 98, "the rest": 1}, "shares_of_the_lowest_empty_state_percent": {"Sn 5s": 27, "O 2p": 15, "Sn 5p": 1, "the rest": 56}}, "structure": {"cell": {"a": 5.261, "b": 5.491, "c": 7.917, "alpha": 98.79, "beta": 90.28, "gamma": 94.73}, "sites": [["Li", "2i", 0.0867, 0.2797, 0.5819], ["Li", "2i", 0.1654, 0.8528, 0.7371], ["Li", "2i", 0.187, 0.346, 0.9491], ["Sn", "2i", 0.3048, 0.9097, 0.1377], ["Sn", "2i", 0.4037, 0.4633, 0.3164], ["O", "1a", 0, 0, 0], ["O", "2i", 0.1189, 0.5831, 0.176], ["O", "2i", 0.1838, 0.1376, 0.3421], ["O", "2i", 0.277, 0.6045, 0.5521], ["O", "2i", 0.3916, 0.226, 0.7507], ["O", "2i", 0.4654, 0.7722, 0.8993]], "relaxed_in": "r²SCAN", "starting_structure": "a calculated one from the Open Quantum Materials Database"}, "ground_state": {"method": "r²SCAN", "program": "our DFT code", "energy_above_hull_meV_per_atom": 41, "magnetic_order": "none"}, "notes_on_the_results": {"notes": ["The rest of the states lies in shells that aren't named, such as most elements' outer s, or in no orbital, as between the atoms. At the conduction-band bottom it is so large that the named shells are a poor description. Most metals' empty p shells aren't projected on, so their neighbours' counts and shares take in part of that weight.", "The remaining notes are on the crystal's structure and ground state.", "The crystal's relaxation began in space group P1 with 21 atoms in the primitive cell, and ended within 0.03 Å of the higher symmetry of space group P-1."]}, "run_times": {"this_property": ["Our DFT code, r²SCAN single point with density of states (21 atoms, 100 k-points, 770-point k-mesh for the density of states): 2.8 min on 16 vCPUs (Intel Xeon)."]}}